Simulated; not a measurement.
{"formula": "Sr5InGa5", "space_group": "P-6m2", "property": "Bader charges", "method": {"name": "r²SCAN, with Bader's analysis of the density", "program": "our DFT code", "known_error": "In our tests on over 100 crystals, our DFT code's and VASP's mean charges of an element differed by 0.01 e in the median, and by about 0.3 e at most, in perchlorates, where our DFT code's match a calculation with all the electrons."}, "notes": ["Sites are numbered by element in the order of the structure's list, and are given only where an element's atoms differ by 0.05 e or more.", "A Bader charge is not an oxidation state: in a salt it's usually smaller, and in an alloy it also counts how the atoms share the space.", "Our own script averages the atoms' charges, and gives any maximum of the density on a bond between two like atoms of a non-metal or metalloid to those atoms.", "Electrons between the atoms, as in an electride, count as an atom's unless the density has a maximum there."], "structure": {"cell": {"a": 5.81, "c": 10.538}, "sites": [["Sr", "1a", 0, 0, 0], ["Sr", "2h", "1/3", "2/3", 0.3314], ["Sr", "2i", "2/3", "1/3", 0.1981], ["In", "1c", "1/3", "2/3", 0], ["Ga", "2g", 0, 0, 0.3119], ["Ga", "3k", 0.8228, 0.1772, 0.5]], "relaxed_in": "r²SCAN", "starting_structure": "a calculated one from the Alexandria database"}, "values": {"mean_charges_e": {"Sr": 1.24, "In": -2.33, "Ga": -0.78}, "charges_of_unlike_sites_e": {"Ga1": -1.03, "Ga2": -0.61}, "mean_basin_volumes_Å3": {"Sr": 22.3, "In": 60.7, "Ga": 27.2}}, "ground_state": {"method": "r²SCAN", "program": "our DFT code", "energy_above_hull_meV_per_atom": 49, "magnetic_order": "none"}, "run_times": {"this_property": ["Our DFT code, r²SCAN single point with Bader charges (11 atoms, 405 k-points): 43 s on 4 vCPUs (AMD EPYC)."]}}